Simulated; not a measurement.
{"step": "HCN* → CN* + H*", "face": "IrAl(110)", "about": "Part of a network of reactions for the thermal atomic layer deposition of IrAl on itself. The slab was cut from the crystal at rev-vdW-DF2's lattice (a = 3.006 Å), and is 6.5 Å thick, with its lowest 50% of atoms held and Al and Ir outermost. In rev-vdW-DF2 it had the lowest surface energy, by only 1 to 3%, of 8 endings of 5 low-index faces that aren't polar, each in its smallest cell, at chemical potentials midway between those of the film's equilibria with its two neighbouring solids. In rev-vdW-DF2's tests of this slab with Cl, CO and an adatom, a finer k-mesh than the energies' moved an energy of adsorption by up to 0.04 eV (2.2%), a wider cell (where the site was the same) by 0.02 eV (1.0%), and more held layers by 0.08 eV (4.1%), where the percentages are of those energies' mean size.", "method": "Plane-wave PAW DFT in our DFT code. rev-vdW-DF2 made the structures and vibrations, from starts that learned potentials proposed, and r²SCAN+rVV10, optB88-vdW and RPBE are single points on those structures. optB88-vdW is close kin to rev-vdW-DF2, so their agreement shows little, and RPBE has no dispersion, so it binds large fragments too weakly. A star marks what is adsorbed. Each fragment is alone in its cell on a clean face, where a film that grows is crowded and rough. Energies are electronic, with no zero-point energy unless they say so. The slab is Al32Ir32, with its lowest 32 atoms held, in a cell of 1.02 nm² by 22.5 Å, with a dipole correction. Its k-mesh is 2×2 shifted for structures and 3×3 for energies, which are extrapolated from a Gaussian smearing of 0.2 eV. Each energy had a search for lower electronic states. rev-vdW-DF2's also tested for a magnet, and the other methods have spin only where it found one. Wavenumbers are with the slab held still, so by the reduced mass the stretch of a bond to one of its atoms is too low, by up to about half where that atom is much the lighter. Reactants and products are each at their lowest found, and apart, from runs that aren't among those timed here. Free molecules and solids were relaxed in rev-vdW-DF2 too, in cells and meshes of their own, and each method has one cutoff for them and the slab. Atoms count as bonded within 1.22 times the sum of their covalent radii plus 0.1 Å, and hollows of different stacking aren't told apart.", "search": "The learned potential PET-MAD began 18 scans and 40 guesses with the bonds half made, and refined the lowest, which it also tried at 24 other places. Another learned potential climbed from 32 copies of the lowest tops. DFT tried 3 of the lowest paths, and a lower one may exist. Moves between sites and conformers are taken to be faster than the step. One calculator jumped between all these structures, which is the likely cause of any warning on its trajectory's energy.", "known_errors": ["Against 15 barriers of small molecules on Ru, Rh, Ir and NiAl, derived from measurements (three are those of functionals that match molecular beams, one of them RPBE), the mean absolute error was 0.41 eV (46% of the mean size) in rev-vdW-DF2, 0.50 (55%) in r²SCAN+rVV10, 0.35 (39%) in optB88-vdW and 0.16 (18%) in RPBE. On average rev-vdW-DF2 put the 7 from the gas 0.56 eV (77%) too low, the 5 splittings on the surface 0.29 eV (31%) too low and the 3 recombinations 0.28 eV (22%) too high. In rev-vdW-DF2, 29 differences between them of over 0.2 eV (0.87 on average) were 58% off, and 86% had the right sign. So rev-vdW-DF2 missed our pass mark (0.2 eV and 25%, with differences under 50% off and 85% right in sign). RPBE met it. Trends between faces are barely tested. No measured case had a halogen, a precursor or a large ligand, or was on Mo or a silicide.", "A random 162 steps were searched again on PET-MAD alone, about three times as hard and from another seed. In rev-vdW-DF2 its top was over 0.1 eV lower (about 14% of a typical barrier) in 24, and that much higher in 11. Only 10 of the lower ones were converged saddles that lead to the products, and those were at most 0.5 eV lower.", "As a test of the program alone, VASP made r²SCAN+rVV10 single points on the same structures for 1099 steps of smaller fragments without spin. Its barriers differed from our DFT code's by a mean 0.004 eV (0.6% of their mean size), and by at most 0.03."], "outcome": "The top is a saddle that was converged on DFT's forces, with a negative curvature along its mode. DFT relaxations from its two sides gave the structures before and after it. Those could stop at 0.05 eV/Å, so either may be a shelf and no true minimum.", "top_above_the_reactants_eV": {"rev-vdW-DF2": 0.9, "r²SCAN+rVV10": 1.03, "optB88-vdW": 0.81, "RPBE": 0.72, "range": "0.31 eV, 36% of their mean size (0.22 eV without RPBE)"}, "top_above_the_free_molecule_eV": {"rev-vdW-DF2": -0.35, "r²SCAN+rVV10": -0.51, "optB88-vdW": -0.28, "RPBE": 0.22, "range": "0.73 eV, 215% of their mean size (0.23 eV without RPBE)", "signs": "differ, but only by RPBE's"}, "reaction_energy_eV": {"rev-vdW-DF2": -0.41, "r²SCAN+rVV10": -0.39, "optB88-vdW": -0.52, "RPBE": -0.59, "range": "0.20 eV, 42% of their mean size (0.13 eV without RPBE)", "signs": "agree"}, "rates": {"about": "By transition-state theory, at kT/h over the highest in free energy of the top and the two sides, with no tunnelling, diffusion or count of equivalent paths. Where two fragments meet, a constant is per site, and is to be multiplied by both coverages. The adsorbate's atoms vibrate harmonically on a rigid slab, with imaginary modes and those under 50 cm⁻¹ raised to that, which understates the entropy of what is loosely bound.", "°C": [200, 300, 400], "forward": {"rev-vdW-DF2_zero_point_change_to_the_top_eV": -0.1, "rev-vdW-DF2_prefactor_over_the_top_at_300_°C_per_s": "2.3e+13", "log10_rate_constant_per_s": {"rev-vdW-DF2": [4.8, 6.3, 7.4], "r²SCAN+rVV10": [3.4, 5.2, 6.5], "optB88-vdW": [5.8, 7.2, 8.1], "RPBE": [6.7, 7.9, 8.8], "range": [3.3, 2.7, 2.3], "range_without_RPBE": [2.4, 2.0, 1.6]}}, "backward": {"rev-vdW-DF2_zero_point_change_to_the_top_eV": 0.0, "rev-vdW-DF2_prefactor_over_the_top_at_300_°C_per_s": "3.1e+12", "log10_rate_constant_per_s": {"rev-vdW-DF2": [-1.5, 1.0, 2.7], "r²SCAN+rVV10": [-2.6, 0.1, 1.9], "optB88-vdW": [-1.7, 0.8, 2.5], "RPBE": [-1.4, 1.0, 2.7], "range": [1.2, 0.9, 0.8], "range_without_RPBE": [1.1, 0.9, 0.8]}}, "from_the_gas": {"about": "Of an ideal gas that is trapped at every collision, and then either leaves or takes this step, on 15 sites a nm².", "collisions_per_site_and_s_at_10_Pa": [16000.0, 14000.0, 13000.0], "log10_chance_per_collision": {"rev-vdW-DF2": [-0.1, -0.2, -0.5], "r²SCAN+rVV10": [0.0, 0.0, -0.1], "optB88-vdW": [-0.3, -0.6, -0.9], "RPBE": [-5.2, -4.9, -4.6], "range": [5.2, 4.9, 4.5], "range_without_RPBE": [0.3, 0.6, 0.8]}}}, "in_rev-vdW-DF2": {"apart": {"HCN*": "C to 1 Al and 2 Ir; N to 1 Al and 2 Ir", "CN*": "C to 1 Al and 1 Ir; N to 1 Al", "H*": "H to 1 Ir"}, "along_the_path": {"before": {"eV_against_the_top_on_the_structures_mesh": -0.81, "parting_C1–H2_Å": 1.1, "bonded": "C to 1 Al and 1 Ir; N to 1 Al and 1 Ir"}, "top": {"eV_against_the_top_on_the_structures_mesh": 0.0, "parting_C1–H2_Å": 1.2, "bonded": "C to 1 Al and 1 Ir; N to 1 Al"}, "after": {"eV_against_the_top_on_the_structures_mesh": -0.9, "parting_C1–H2_Å": 2.36, "bonded": "C to 1 Al and 1 Ir; H to 1 Ir; N to 1 Al"}}, "at_the_top": {"bonds_to_the_slab_Å": {"C1–Ir(s)": [1.99], "C1–Al(s)": [2.25], "N3–Al(s)": [2.09]}, "own_bonds_Å": {"C1–H2": 1.2, "C1–N3": 1.21}, "bader_charge_e": -0.67, "bader_charges_e": {"C1": 0.52, "H2": 0.11, "N3": -1.29}, "work_function_eV": {"clean": 5.22, "with_it": 5.3}, "d_band_centre_of_the_bonded_atoms_when_clean_eV": -1.69, "largest_move_of_a_slab_atom_Å": 0.28, "wavenumbers_cm-1": "489i 92 240 313 368 516 704 1748 2098", "structure_Å": "C1 0.00 0.00 1.61; H2 -0.59 1.01 1.86; N3 0.37 -1.00 2.19; Al(s) 0.60 -1.68 0.23; Ir(s) -0.38 0.93 -0.11"}}, "notes": ["No barrier was sought between the gas and its adsorbed state."], "run_times": ["a search for a fragment's poses with the learned potential PET-MAD (67 atoms): 92 s on 16 vCPUs (AMD EPYC).", "a search for a step's saddles with the learned potential PET-MAD (67 atoms): 506 s on 16 vCPUs (Intel Xeon).", "rev-vdW-DF2 search for a saddle and its ends in our DFT code, with the learned potential PET-MAD choosing the steps (67 atoms): 565 s on 16 vCPUs (AMD EPYC).", "rev-vdW-DF2 relaxation of a slab in our DFT code (64 atoms): 18 s on 16 vCPUs (AMD EPYC).", "rev-vdW-DF2 single point on a slab in our DFT code, with a search for lower electronic states, 3 runs (64 to 67 atoms): 18 to 175 s each on 16 vCPUs (AMD EPYC).", "r²SCAN+rVV10 single point on a slab in our DFT code, with a search for lower electronic states, 2 runs (64 to 67 atoms): 67 to 142 s each on 16 vCPUs (AMD EPYC, Intel Xeon).", "optB88-vdW single point on a slab in our DFT code, with a search for lower electronic states, 2 runs (64 to 67 atoms): 24 to 30 s each on 16 vCPUs (AMD EPYC).", "RPBE single point on a slab in our DFT code, with a search for lower electronic states, 2 runs (64 to 67 atoms): 18 to 34 s each on 16 vCPUs (AMD EPYC, Intel Xeon).", "searches for saddles and their ends with a learned potential, and not DFT (67 atoms): 17 s on one shared H100.", "rev-vdW-DF2 force constants of an adsorbate by finite differences in our DFT code (67 atoms): 381 s on 16 vCPUs (Intel Xeon)."]}